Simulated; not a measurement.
{"material": "amorphous SiO₂/largely crystalline HfO₂ with an oxide layer of 50% Ce and 50% Ti", "family": "dipole layers between amorphous silica and largely crystalline hafnia", "design": {"dopant": "Ti", "codopant": "Ce", "share": 50}, "added_cations_1e14_per_cm2": {"Ce": 3.63, "Ti": 3.63}, "method": "Learned potentials made this structure. NEP89 quenched the two films, and PET-MAD relaxed them, and then, with every mass set to 25 u, melted the middle of the stack at 5000 K, held it at 3200 K for 4.5 ps, cooled it to 1400 K in 9 ps and then to 100 K, and relaxed it. r²SCAN at 500 eV (PAW, Γ point, dipole correction) then relaxed it for up to 12 steps, towards 0.12 eV/Å. Atoms tagged 0 stayed where the potentials put them, and those tagged 2 moved as one body. The undoped stacks' and crystalline oxides' values were calculated beforehand in the DFT code, with the same PAW files. A threshold shift is the vacuum step of a blank, which is the same stack with a layer of HfO₂, less this stack's.", "check_against_measurements": "This method missed its check: for six elements, differences between mean shifts were 0.32 V off, where 0.25 was allowed and predicting no change gives 0.44. That supports a large change's direction, and not its size. The other quantities are unchecked. No measured shift was compared for Ce. Measured with Ti alone, in other stacks: about +0.25 V for 1 nm of its oxide (Maeng et al., Applied Physics Letters 96, 082905, 2010).", "limits": "There is no silicon channel, gate metal or fixed charge, and the layer was put at the interface by hand. The potentials have no explicit long-range electrostatics. PET-MAD's energies favour large dipoles more than r²SCAN's do, so it probably exaggerates differences between layers. The slab's free faces can set its gap. The melt's height is fixed by an assumed volume for each oxide, which the added thickness mostly repeats.", "note": "This is one small glass. Its step scatters from glass to glass by 0.6 to 1.2 V, depending on the layer, so only the mean of many is a prediction. A state's shares are as the DFT code divides it among the atoms, and another division would give other shares.", "zero_of_the_shifts": "The blank only adds HfO₂ to HfO₂, which should shift nothing, yet its vacuum step lies 0.26 ± 0.05 V from that of the stack with no layer, for an unknown cause. So the zero of these shifts is unsure by about that much, and those from the blank were mostly more negative than the measured ones.", "threshold_shift_of_all_cells_V": {"mean": -0.348, "standard_error": 0.055, "cells": 124, "mean_from_the_stack_with_no_layer": -0.085}, "r2SCAN": {"vacuum_step_hafnia_less_silica_eV": -1.367, "slab_gap_eV": 1.707, "highest_filled_state_shares": {"Si": 0.01, "O": 0.93, "Hf": 0.02, "Ti": 0.01, "Ce": 0.03}, "lowest_empty_state_shares": {"Si": 0.0, "O": 0.04, "Hf": 0.0, "Ti": 0.0, "Ce": 0.96}, "threshold_shift_V": -0.141, "largest_force_left_eV_per_angstrom": 0.555, "dopants": {"Ce": {"effective_coordination_number": 5.82, "oxygen_bond_angstrom": 2.266, "share_of_its_oxygens_on_Si": 0.27, "share_of_its_oxygens_on_Hf": 0.64}, "Ti": {"effective_coordination_number": 3.9, "oxygen_bond_angstrom": 1.825, "share_of_its_oxygens_on_Si": 0.25, "share_of_its_oxygens_on_Hf": 0.5}}, "Si_O_Si_bridges": 42, "oxygens_on_one_Si": 12, "O_O_bonds": 0}, "structure_from_the_learned_potentials": {"cell_angstrom": [10.5, 10.5, 29.0], "elements": "Si O O O O O O Si O Si O O Si O Si Si O O O O O O O Si O Si Si Si O Si O O Si O Si O O O Si Si O O O O O O Si Si O O O O O O Si Si O O O O O Si Si O O O O Si O Si O Si O Hf Hf O Hf Hf Hf O O Hf Hf O O Hf Hf O Hf O O O O O O O Hf O Hf Hf O O O Hf O O O O O O Hf O O Hf O O O Hf O O O Hf O O O Hf O Hf O O O O O O O Hf Hf O Hf Hf O O O O O Ti O O O Ti O Ce O O O Ti O O O Ti O Ce O O Ce Ce O O", "tags": "000101010101000101100110101010011100000101101001111000110010110010111110122221212221221211212122211112212211221111111222222112211121212112212111111111111111111111111111", "positions_angstrom": [[4.192, 7.309, 6.177], [10.113, 2.678, 6.853], [5.676, 0.878, 5.055], [3.541, 5.786, 12.39], [7.445, 2.252, 6.56], [5.575, 4.437, 11.825], [2.158, 2.069, 6.331], [7.235, 9.317, 10.009], [2.629, 6.923, 5.949], [3.077, 7.503, 15.484], [1.363, 6.406, 8.277], [2.489, 7.473, 10.53], [7.486, 5.762, 8.511], [6.693, 7.176, 8.398], [5.198, 10.013, 5.874], [9.772, 1.664, 9.99], [8.448, 8.192, 6.31], [7.522, 5.255, 10.033], [0.373, 0.636, 9.44], [10.499, 6.681, 5.91], [5.989, 3.708, 5.187], [2.011, 5.004, 10.471], [1.597, 9.029, 8.588], [3.377, 1.341, 7.127], [2.756, 2.632, 11.001], [1.363, 6.176, 6.65], [0.888, 9.134, 14.125], [5.959, 2.256, 5.937], [6.727, 0.244, 10.541], [1.162, 3.162, 7.013], [6.44, 9.789, 6.895], [0.123, 8.949, 12.674], [1.316, 7.632, 9.387], [0.063, 3.024, 10.461], [8.837, 1.728, 7.158], [5.156, 6.067, 5.817], [8.263, 9.516, 8.713], [6.666, 4.734, 7.557], [5.213, 7.354, 9.015], [9.654, 8.087, 11.645], [4.788, 8.552, 5.271], [7.749, 6.989, 20.09], [4.545, 6.152, 9.881], [4.737, 2.256, 7.037], [9.03, 1.148, 11.345], [1.644, 3.34, 8.569], [6.424, 5.077, 5.963], [7.419, 1.349, 11.487], [8.084, 4.542, 12.513], [1.851, 7.838, 14.44], [2.749, 2.696, 14.006], [8.926, 6.031, 7.828], [8.643, 1.626, 8.765], [3.774, 10.405, 6.543], [8.223, 5.942, 13.353], [7.083, 4.284, 11.266], [4.245, 7.67, 7.774], [7.83, 5.786, 5.462], [5.724, 8.613, 9.945], [1.404, 4.589, 6.326], [2.027, 10.303, 13.858], [1.829, 10.471, 9.333], [8.938, 6.659, 6.317], [8.978, 0.225, 6.545], [9.29, 6.79, 12.511], [2.813, 1.052, 8.624], [10.451, 7.721, 10.269], [1.631, 3.461, 10.172], [3.877, 6.153, 15.142], [3.199, 6.038, 10.858], [8.22, 8.688, 11.148], [8.029, 9.513, 7.103], [8.82, 5.69, 14.832], [9.472, 1.612, 23.518], [4.225, 9.445, 22.418], [0.726, 8.006, 23.942], [5.973, 1.61, 23.519], [0.857, 2.869, 17.836], [9.472, 6.861, 23.517], [4.009, 6.812, 19.584], [2.474, 8.328, 22.125], [7.722, 9.448, 22.421], [2.474, 6.858, 23.514], [2.463, 4.115, 18.335], [0.72, 5.565, 23.884], [0.724, 4.194, 22.416], [9.52, 5.92, 19.794], [7.718, 5.568, 23.891], [2.496, 0.353, 19.884], [0.679, 9.742, 20.254], [7.724, 2.76, 23.945], [9.358, 9.984, 18.2], [5.974, 3.08, 22.129], [2.506, 9.773, 18.215], [7.725, 8.009, 23.945], [4.223, 8.006, 23.943], [7.722, 4.198, 22.419], [4.34, 8.467, 12.933], [7.739, 8.485, 18.593], [5.988, 0.567, 19.779], [7.724, 9.737, 20.276], [2.474, 3.078, 22.124], [4.221, 2.757, 23.943], [6.029, 2.252, 15.806], [7.719, 0.318, 23.893], [9.462, 0.358, 21.934], [4.292, 9.695, 20.281], [4.24, 4.398, 20.3], [0.726, 2.756, 23.942], [2.469, 0.354, 21.932], [2.386, 5.542, 19.844], [7.796, 8.501, 16.522], [5.953, 4.523, 18.347], [4.365, 3.278, 18.487], [6.722, 6.558, 13.502], [9.468, 2.258, 18.328], [4.077, 2.694, 16.549], [0.724, 9.444, 22.417], [9.472, 8.332, 22.129], [5.969, 0.357, 21.933], [0.72, 0.315, 23.886], [4.223, 4.195, 22.416], [2.47, 5.604, 21.932], [7.712, 3.373, 16.361], [2.392, 7.386, 16.989], [5.974, 6.858, 23.518], [5.968, 5.607, 21.931], [5.958, 5.914, 19.808], [6.095, 2.019, 18.008], [0.59, 4.497, 20.273], [4.224, 0.315, 23.889], [9.445, 7.36, 18.255], [5.974, 8.331, 22.13], [0.961, 6.925, 19.594], [9.461, 5.608, 21.932], [7.7, 3.243, 18.625], [9.544, 0.704, 19.771], [9.473, 3.082, 22.129], [2.474, 1.608, 23.516], [5.039, 5.522, 13.678], [4.223, 5.564, 23.888], [7.856, 9.207, 13.954], [7.731, 4.459, 20.286], [6.121, 7.228, 18.23], [6.696, 1.33, 12.918], [8.481, 9.737, 15.547], [4.336, 0.392, 12.337], [4.111, 1.665, 19.641], [1.642, 1.54, 16.655], [9.067, 4.599, 16.244], [10.422, 9.42, 15.397], [0.662, 8.551, 18.008], [6.08, 9.819, 18.254], [0.163, 3.89, 16.23], [2.337, 10.119, 10.802], [2.962, 1.642, 15.361], [5.482, 3.674, 14.385], [7.689, 1.731, 20.021], [4.657, 0.948, 14.871], [3.087, 9.638, 12.359], [7.109, 2.767, 10.744], [4.351, 8.446, 18.057], [8.992, 4.89, 18.097], [7.183, 0.594, 15.612], [4.327, 2.535, 12.476], [5.827, 9.754, 13.909], [1.025, 1.677, 19.549], [4.228, 8.662, 15.749]]}, "structure_after_r2SCAN": {"cell_angstrom": [10.5, 10.5, 29.0], "elements": "Si O O O O O O Si O Si O O Si O Si Si O O O O O O O Si O Si Si Si O Si O O Si O Si O O O Si Si O O O O O O Si Si O O O O O O Si Si O O O O O Si Si O O O O Si O Si O Si O Hf Hf O Hf Hf Hf O O Hf Hf O O Hf Hf O Hf O O O O O O O Hf O Hf Hf O O O Hf O O O O O O Hf O O Hf O O O Hf O O O Hf O O O Hf O Hf O O O O O O O Hf Hf O Hf Hf O O O O O Ti O O O Ti O Ce O O O Ti O O O Ti O Ce O O Ce Ce O O", "tags": "000101010101000101100110101010011100000101101001111000110010110010111110122221212221221211212122211112212211221111111222222112211121212112212111111111111111111111111111", "positions_angstrom": [[4.192, 7.309, 6.177], [10.113, 2.678, 6.853], [5.676, 0.878, 5.055], [3.371, 5.637, 12.305], [7.445, 2.252, 6.56], [5.466, 4.493, 11.552], [2.158, 2.069, 6.331], [7.219, 9.348, 10.016], [2.629, 6.923, 5.949], [2.934, 6.968, 15.352], [1.363, 6.406, 8.277], [2.439, 7.512, 10.549], [7.486, 5.762, 8.511], [6.693, 7.176, 8.398], [5.198, 10.013, 5.874], [9.729, 1.668, 10.029], [8.448, 8.192, 6.31], [7.571, 5.19, 10.003], [0.393, 0.656, 9.578], [10.499, 6.681, 5.91], [5.989, 3.708, 5.187], [1.846, 5.082, 10.402], [1.596, 9.076, 8.627], [3.377, 1.341, 7.127], [2.662, 2.715, 10.924], [1.363, 6.176, 6.65], [0.948, 8.774, 13.959], [5.959, 2.256, 5.937], [6.741, 0.216, 10.746], [1.162, 3.162, 7.013], [6.44, 9.789, 6.895], [0.148, 8.739, 12.54], [1.298, 7.652, 9.352], [-0.049, 3.088, 10.425], [8.837, 1.728, 7.158], [5.156, 6.067, 5.817], [8.263, 9.516, 8.713], [6.666, 4.734, 7.557], [5.213, 7.354, 9.015], [9.615, 7.99, 11.514], [4.788, 8.552, 5.271], [7.646, 6.875, 19.534], [4.468, 6.187, 9.858], [4.737, 2.256, 7.037], [9.034, 1.166, 11.42], [1.644, 3.34, 8.569], [6.424, 5.077, 5.963], [7.439, 1.337, 11.692], [7.898, 4.51, 12.562], [1.677, 7.36, 14.368], [2.904, 2.059, 13.673], [8.926, 6.031, 7.828], [8.643, 1.626, 8.765], [3.774, 10.405, 6.543], [8.167, 5.958, 13.281], [7.02, 4.259, 11.216], [4.245, 7.67, 7.774], [7.83, 5.786, 5.462], [5.7, 8.658, 9.903], [1.404, 4.589, 6.326], [2.196, 9.804, 13.726], [1.851, 10.502, 9.393], [8.938, 6.659, 6.317], [8.978, 0.225, 6.545], [9.196, 6.657, 12.282], [2.813, 1.052, 8.624], [10.386, 7.672, 10.129], [1.506, 3.531, 10.145], [3.722, 5.637, 14.973], [3.1, 6.032, 10.796], [8.195, 8.625, 11.08], [8.029, 9.513, 7.103], [8.952, 5.798, 14.671], [9.371, 1.496, 22.905], [4.124, 9.329, 21.804], [0.625, 7.89, 23.328], [5.872, 1.494, 22.905], [0.68, 2.908, 17.556], [9.371, 6.745, 22.904], [3.971, 6.752, 19.242], [2.373, 8.213, 21.511], [7.621, 9.332, 21.807], [2.373, 6.742, 22.901], [2.405, 4.101, 17.73], [0.619, 5.45, 23.27], [0.622, 4.079, 21.802], [9.405, 5.771, 19.226], [7.617, 5.452, 23.277], [2.33, 0.334, 19.244], [0.543, 9.607, 19.61], [7.624, 2.644, 23.331], [9.189, 9.751, 17.531], [5.873, 2.965, 21.516], [2.344, 9.608, 17.648], [7.624, 7.894, 23.331], [4.122, 7.891, 23.33], [7.621, 4.082, 21.805], [4.439, 8.034, 12.808], [7.583, 8.319, 18.014], [5.861, 0.513, 19.19], [7.676, 9.619, 19.668], [2.373, 2.962, 21.51], [4.12, 2.641, 23.329], [6.161, 2.028, 15.163], [7.618, 0.203, 23.28], [9.36, 0.243, 21.32], [4.128, 9.637, 19.69], [4.125, 4.287, 19.692], [0.625, 2.641, 23.329], [2.368, 0.238, 21.319], [2.321, 5.51, 19.212], [7.365, 8.525, 15.888], [5.893, 4.384, 17.81], [4.278, 3.191, 17.858], [6.674, 6.596, 13.514], [9.326, 1.962, 17.74], [4.198, 2.682, 15.918], [0.623, 9.329, 21.803], [9.371, 8.217, 21.516], [5.868, 0.242, 21.319], [0.619, 0.2, 23.272], [4.122, 4.08, 21.802], [2.369, 5.488, 21.318], [7.592, 3.387, 15.87], [2.338, 6.922, 16.903], [5.873, 6.742, 22.904], [5.866, 5.491, 21.318], [5.867, 5.78, 19.238], [6.032, 1.882, 17.463], [0.558, 4.326, 19.63], [4.123, 0.2, 23.275], [9.261, 7.127, 17.613], [5.874, 8.215, 21.516], [0.754, 6.828, 19.173], [9.36, 5.492, 21.318], [7.632, 3.067, 18.049], [9.357, 0.501, 19.179], [9.372, 2.966, 21.516], [2.373, 1.493, 22.902], [4.961, 5.445, 13.428], [4.122, 5.449, 23.274], [7.969, 9.39, 13.644], [7.721, 4.354, 19.652], [5.989, 7.075, 17.679], [6.728, 1.484, 13.133], [8.603, 9.729, 15.345], [4.579, 0.076, 12.511], [3.981, 1.572, 19.014], [1.895, 1.561, 16.666], [9.144, 4.331, 15.73], [10.502, 9.169, 15.221], [0.53, 8.351, 17.556], [5.96, 9.681, 17.77], [0.086, 3.396, 15.607], [2.509, 10.198, 10.811], [3.132, 1.329, 15.281], [5.321, 3.532, 13.882], [7.566, 1.627, 19.507], [4.793, 0.382, 15.143], [3.317, 9.409, 12.242], [7.058, 2.696, 10.846], [4.211, 8.348, 17.716], [9.342, 4.515, 17.568], [7.677, 0.717, 15.522], [4.333, 2.345, 12.163], [5.901, 9.065, 14.06], [0.793, 1.61, 19.178], [4.082, 8.146, 15.469]]}, "run_times": ["melt and quench of 2 cells with the learned potential PET-MAD, 64 runs (168 atoms): 2,435 to 5,540 s each on 4 vCPUs (AMD EPYC, Intel Xeon).", "r²SCAN relaxation, 128 runs (168 atoms): 388 to 6,854 s each on 16 vCPUs (AMD EPYC, Intel Xeon).", "HSE06 single point, 3 runs (168 atoms): 588 to 840 s each on 16 vCPUs (AMD EPYC)."]}